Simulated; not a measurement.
{"material": "NiGe on N-terminated diamond(001)", "family": "contacts to diamond", "design": {"semiconductor": "diamond", "face": "(001)", "contact": "NiGe", "termination": "N"}, "name": "NiGe on N-terminated diamond(001)", "semiconductor": "diamond", "semiconductor_face": "(001)", "contact": "NiGe", "contact_structure": "MnP type", "contact_space_group": "Pnma", "spin": "none, so any magnetic order is left out", "terminating_element": "N", "segregated_element": null, "method": "Periodic cells of alternating semiconductor and contact, each with two interfaces and its own orientation of the contact, which takes the strain. The learned potential PET-MAD chose each cell's endings and arrangement. Our DFT code then relaxed all but the semiconductor's middle in r²SCAN (PAW, 480 eV). A barrier joins r²SCAN's Fermi level to the bulk's HSE06 band edges through the electrostatic potential in that middle, with spin–orbit coupling in the valence edge. It and the interface energy are means of the cell's two interfaces. The interface energy is against the bulk semiconductor and the strained contact, whose strain energy is the learned potential's, at the chemical potentials given, which are in the middle of any range that is left free, and against the pure element for any added atoms. That with no reservoir has each cell at the potentials that favour it least, of those that the two crystals allow. A relaxation has settled once its forces are under 0.12 eV/Å and the next step promises under 0.03 eV, or once they are under 0.35 eV/Å and two steps have gained under 0.03 eV.", "check_against_measurements": {"summary": "This method failed its comparison with measurements on such contacts. Against published hole barriers of 38 contacts on bare or terminated diamond, it was 0.62 eV off (root mean square), and 0.31 eV too high on average. The difference between two contacts or terminations was 0.66 eV off, which ties with the 0.67 eV of predicting none. Compounds and interface energies are unchecked. That comparison came before terminated faces were made to keep their order, and a rerun of most of those cases was no better. The calculated gap is 5.30 eV, against a measured 5.47 (as quoted by Baumann and Nemanich, Journal of Applied Physics 83, 2072, 1998). So these values are this method's, and aren't known to be a real contact's.", "properties": {}}, "notes": ["every interface is clean and at 0 K; the search lets the outer 3 to 4 Å of each crystal mix, which for a reactive metal can take up most or all of the contact, as that may be only 11 Å thick", "the search is short and can miss the lowest arrangement, and the barriers have no image lowering or band bending", "the k-mesh is shifted to leave out the zone's centre, so states at a band's very edge aren't sampled; a negative barrier means that the Fermi level lies in the band, and its size is rough", "VASP supplied the band edges' small steps from the k-mesh to the true extrema, and the spin–orbit shift", "each face has one terminating atom for each of its outer atoms, and the search favoured arrangements that keep that layer on it under the contact"], "electron_barrier_eV": 2.9, "hole_barrier_eV": 2.4, "hse06_band_gap_eV": 5.3, "interface_energy_J_per_m2": 3.53, "interface_energy_with_no_reservoir_J_per_m2": 3.66, "values_are": "means over the cells", "cells_without_a_result": 0, "barrier_standard_error_eV": 0.15, "barrier_standard_error_is": "from these cells' scatter", "chemical_potentials_against_the_elements_eV": {"C": 0.0, "Ni": -0.26, "Ge": -0.26}, "cells": [{"contact_face": "(001)", "contact_strains_percent": [-2.7, -5.2], "area_angstrom2": 50.7, "formula": "C144Ge24N16Ni30", "electron_barrier_eV": 2.74, "hole_barrier_eV": 2.55, "interface_energy_J_per_m2": 3.6, "k_mesh": [6, 4, 1], "largest_force_eV_per_angstrom": 0.336, "relaxation_settled": true, "thickest_mixed_layer_angstrom": 0.0, "contact_atoms": 54, "contact_atoms_over_3.6_angstrom_from_the_semiconductors": 40, "structure_from_the_learned_potential": {"lattice_angstrom": [[5.035, 0.0, 0.0], [0.0, 10.071, 0.0], [1.263, 0.804, 32.549]], "species": ["Ni", "Ni", "Ni", "Ge", "Ge", "Ge", "Ge", "Ge", "Ni", "Ni", "Ge", "Ni", "Ni", "Ni", "Ni", "N", "N", "N", "N", "N", "N", "N", "N", "C", "C", "C", "C", "C", "C", "C", "C", "C", "C", "C", "C", "C", "C", "C", "C", "C", "C", "C", "C", "C", "C", "C", "C", "C", "C", "C", "C", "C", "C", "C", "C", "C", "C", "C", "C", "C", "C", "C", "C", "C", "C", "C", "C", "C", "C", "C", "C", "C", "C", "C", "C", "C", "C", "C", "C", "C", "C", "C", "C", "C", "C", "C", "C", "C", "C", "C", "C", "C", "C", "C", "C", "C", "C", "C", "C", "C", "C", "C", "C", "C", "C", "C", "C", "C", "C", "C", "C", "C", "C", "C", "C", "C", "C", "C", "C", "C", "C", "C", "C", "C", "C", "C", "C", "C", "C", "C", "C", "C", "C", "C", "C", "C", "C", "C", "C", "C", "C", "C", "C", "C", "C", "C", "C", "C", "C", "C", "C", "C", "C", "C", "C", "C", "C", "C", "C", "C", "C", "C", "C", "C", "C", "C", "C", "N", "N", "N", "N", "N", "N", "N", "N", "Ni", "Ni", "Ni", "Ni", "Ni", "Ge", "Ni", "Ge", "Ge", "Ge", "Ge", "Ge", "Ni", "Ni", "Ni", "Ni", "Ni", "Ni", "Ge", "Ge", "Ge", "Ge", "Ge", "Ge", "Ni", "Ni", "Ni", "Ni", "Ni", "Ni", "Ge", "Ge", "Ge", "Ge", "Ge", "Ge", "Ni", "Ni", "Ni"], "cartesian_positions_angstrom": [[2.642, 4.615, -13.545], [2.622, 8.07, -13.536], [2.635, 1.2, -13.327], [3.874, 6.32, -12.436], [3.976, 3.038, -12.293], [4.039, 9.571, -12.295], [1.19, 4.794, -11.777], [1.173, 7.802, -11.789], [0.006, 6.304, -10.312], [2.523, 6.302, -10.287], [2.436, 1.261, -10.283], [2.54, 3.62, -10.257], [2.542, 8.974, -10.262], [0.0, 3.609, -10.202], [0.007, 8.996, -10.21], [3.789, 6.301, -8.886], [1.254, 6.294, -8.874], [1.26, 3.744, -8.848], [3.782, 3.744, -8.848], [3.787, 8.86, -8.856], [1.266, 8.852, -8.852], [3.77, 1.264, -8.799], [1.228, 1.266, -8.773], [3.78, 7.573, -8.033], [1.263, 5.031, -8.027], [3.774, 5.032, -8.031], [1.267, 7.563, -8.034], [3.776, 0.034, -7.99], [3.768, 2.495, -7.99], [1.259, 2.494, -7.978], [1.264, 0.033, -7.984], [0.004, 7.561, -7.139], [2.52, 7.561, -7.132], [5.034, 5.034, -7.14], [2.52, 5.038, -7.133], [5.04, 10.081, -7.098], [2.519, 10.072, -7.088], [5.032, 2.517, -7.102], [2.515, 2.521, -7.086], [2.522, 6.297, -6.242], [5.032, 6.296, -6.252], [0.003, 8.816, -6.234], [5.034, 3.78, -6.236], [2.517, 8.811, -6.224], [2.515, 3.783, -6.229], [5.034, 1.264, -6.213], [2.518, 1.262, -6.208], [1.254, 6.298, -5.352], [3.776, 3.782, -5.345], [3.778, 6.293, -5.349], [1.255, 3.784, -5.34], [3.78, 8.812, -5.34], [1.258, 8.805, -5.343], [3.778, 1.262, -5.326], [1.259, 1.258, -5.328], [1.262, 7.555, -4.449], [1.257, 5.041, -4.452], [3.775, 5.035, -4.452], [1.261, 10.065, -4.448], [3.775, 7.552, -4.455], [3.776, 0.004, -4.447], [1.26, 2.524, -4.448], [3.775, 2.522, -4.444], [2.518, 7.553, -3.561], [2.518, 0.0, -3.561], [2.518, 2.518, -3.561], [2.518, 5.036, -3.561], [0.0, 7.553, -3.561], [0.0, 0.0, -3.561], [0.0, 2.518, -3.561], [5.036, 5.036, -3.561], [2.518, 8.812, -2.67], [2.518, 1.259, -2.67], [2.518, 3.777, -2.67], [2.518, 6.294, -2.67], [0.0, 8.812, -2.67], [0.0, 1.259, -2.67], [5.036, 3.777, -2.67], [5.036, 6.294, -2.67], [3.777, 6.294, -1.78], [3.777, 8.812, -1.78], [3.777, 1.259, -1.78], [3.777, 3.777, -1.78], [1.259, 6.294, -1.78], [1.259, 8.812, -1.78], [1.259, 1.259, -1.78], [1.259, 3.777, -1.78], [3.777, 7.553, -0.89], [3.777, 10.071, -0.89], [3.777, 2.518, -0.89], [3.777, 5.036, -0.89], [1.259, 7.553, -0.89], [1.259, 10.071, -0.89], [1.259, 2.518, -0.89], [1.259, 5.036, -0.89], [0.0, 5.036, 0.0], [0.0, 7.553, 0.0], [0.0, 0.0, 0.0], [0.0, 2.518, 0.0], [2.518, 5.036, 0.0], [2.518, 7.553, 0.0], [2.518, 0.0, 0.0], [2.518, 2.518, 0.0], [0.0, 6.294, 0.89], [0.0, 8.812, 0.89], [0.0, 1.259, 0.89], [5.036, 3.777, 0.89], [2.518, 6.294, 0.89], [2.518, 8.812, 0.89], [2.518, 1.259, 0.89], [2.518, 3.777, 0.89], [1.259, 3.777, 1.78], [1.259, 6.294, 1.78], [1.259, 8.812, 1.78], [1.259, 1.259, 1.78], [3.777, 3.777, 1.78], [3.777, 6.294, 1.78], [3.777, 8.812, 1.78], [3.777, 1.259, 1.78], [1.259, 5.036, 2.67], [1.259, 7.553, 2.67], [1.259, 0.0, 2.67], [1.259, 2.518, 2.67], [3.777, 5.036, 2.67], [3.777, 7.553, 2.67], [3.777, 0.0, 2.67], [3.777, 2.518, 2.67], [2.518, 2.518, 3.561], [2.518, 5.036, 3.561], [2.518, 7.553, 3.561], [2.518, 0.0, 3.561], [5.036, 2.518, 3.561], [5.036, 5.036, 3.561], [5.036, 7.553, 3.561], [0.0, 0.0, 3.561], [2.515, 8.811, 4.442], [-0.004, 8.813, 4.441], [2.512, 6.29, 4.449], [-0.003, 1.262, 4.449], [2.516, 1.265, 4.45], [-0.003, 6.29, 4.453], [0.001, 3.777, 4.46], [2.515, 3.775, 4.459], [1.256, 8.816, 5.324], [3.773, 8.813, 5.325], [3.768, 6.296, 5.342], [1.257, 1.261, 5.338], [3.774, 1.259, 5.339], [1.257, 6.293, 5.339], [1.26, 3.774, 5.355], [3.775, 3.781, 5.352], [1.261, 7.555, 6.202], [1.252, 10.074, 6.205], [3.77, 7.561, 6.211], [3.77, 10.069, 6.211], [1.257, 2.514, 6.245], [3.78, 5.044, 6.245], [3.776, 2.515, 6.241], [1.261, 5.038, 6.243], [-0.001, 7.586, 7.094], [2.513, 7.593, 7.108], [2.508, 10.039, 7.105], [-0.006, 10.048, 7.1], [0.001, 2.512, 7.133], [0.006, 5.042, 7.135], [2.519, 2.506, 7.139], [2.521, 5.045, 7.14], [5.001, 8.815, 7.892], [2.511, 8.818, 7.925], [-0.0, 1.233, 7.966], [2.52, 1.219, 7.962], [2.523, 6.335, 7.955], [0.001, 6.328, 7.959], [-0.002, 3.778, 7.984], [2.521, 3.776, 7.996], [3.775, 1.085, 9.32], [3.775, 6.47, 9.312], [1.279, 1.103, 9.374], [1.281, 6.455, 9.364], [1.26, 3.777, 9.403], [1.177, 8.816, 9.396], [3.78, 3.776, 9.42], [4.945, 2.274, 10.898], [4.964, 5.282, 10.887], [2.721, 7.043, 11.398], [2.778, 0.511, 11.409], [2.62, 3.765, 11.545], [1.378, 8.875, 12.432], [1.365, 2.021, 12.64], [1.386, 5.468, 12.65], [3.84, 2.193, 13.013], [3.862, 5.394, 12.979], [3.82, 8.787, 12.631], [0.294, 3.769, 13.924], [0.229, 7.227, 13.681], [0.134, 0.33, 13.751], [2.307, 2.079, 14.807], [2.388, 5.412, 14.814], [2.494, 8.849, 14.592], [3.816, 3.654, 15.727], [3.822, 7.11, 15.522], [3.804, 0.524, 15.684], [1.304, 3.774, 16.135], [1.298, 7.234, 15.931], [1.286, 0.291, 15.967], [5.01, 2.034, 17.062], [4.91, 5.474, 16.844], [4.826, 8.809, 16.849], [2.748, 3.659, 17.978], [2.814, 7.12, 17.734], [2.651, 0.485, 17.9], [1.302, 2.099, 19.021], [1.345, 5.496, 18.682], [1.325, 8.693, 18.646]]}, "structure_relaxed_in_r2scan": {"lattice_angstrom": [[5.035, 0.0, 0.0], [0.0, 10.071, 0.0], [1.267, 0.787, 32.606]], "species": ["Ni", "Ni", "Ni", "Ge", "Ge", "Ge", "Ge", "Ge", "Ni", "Ni", "Ge", "Ni", "Ni", "Ni", "Ni", "N", "N", "N", "N", "N", "N", "N", "N", "C", "C", "C", "C", "C", "C", "C", "C", "C", "C", "C", "C", "C", "C", "C", "C", "C", "C", "C", "C", "C", "C", "C", "C", "C", "C", "C", "C", "C", "C", "C", "C", "C", "C", "C", "C", "C", "C", "C", "C", "C", "C", "C", "C", "C", "C", "C", "C", "C", "C", "C", "C", "C", "C", "C", "C", "C", "C", "C", "C", "C", "C", "C", "C", "C", "C", "C", "C", "C", "C", "C", "C", "C", "C", "C", "C", "C", "C", "C", "C", "C", "C", "C", "C", "C", "C", "C", "C", "C", "C", "C", "C", "C", "C", "C", "C", "C", "C", "C", "C", "C", "C", "C", "C", "C", "C", "C", "C", "C", "C", "C", "C", "C", "C", "C", "C", "C", "C", "C", "C", "C", "C", "C", "C", "C", "C", "C", "C", "C", "C", "C", "C", "C", "C", "C", "C", "C", "C", "C", "C", "C", "C", "C", "C", "N", "N", "N", "N", "N", "N", "N", "N", "Ni", "Ni", "Ni", "Ni", "Ni", "Ge", "Ni", "Ge", "Ge", "Ge", "Ge", "Ge", "Ni", "Ni", "Ni", "Ni", "Ni", "Ni", "Ge", "Ge", "Ge", "Ge", "Ge", "Ge", "Ni", "Ni", "Ni", "Ni", "Ni", "Ni", "Ge", "Ge", "Ge", "Ge", "Ge", "Ge", "Ni", "Ni", "Ni"], "cartesian_positions_angstrom": [[2.632, 4.684, -13.603], [2.608, 8.02, -13.589], [2.616, 1.189, -13.282], [3.888, 6.324, -12.458], [3.936, 3.094, -12.334], [4.015, 9.518, -12.354], [1.19, 4.756, -11.838], [1.161, 7.839, -11.856], [0.013, 6.304, -10.334], [2.53, 6.302, -10.319], [2.446, 1.266, -10.297], [2.54, 3.644, -10.237], [2.534, 8.955, -10.234], [0.002, 3.634, -10.217], [0.008, 8.978, -10.233], [3.78, 6.301, -8.888], [1.268, 6.299, -8.878], [1.266, 3.752, -8.849], [3.783, 3.76, -8.846], [3.781, 8.847, -8.853], [1.266, 8.856, -8.852], [3.78, 1.268, -8.824], [1.23, 1.268, -8.795], [3.779, 7.565, -8.027], [1.266, 5.034, -8.028], [3.776, 5.039, -8.023], [1.269, 7.568, -8.033], [3.77, 0.045, -8.003], [3.78, 2.491, -8.001], [1.262, 2.492, -7.988], [1.251, 0.046, -7.989], [0.005, 7.567, -7.132], [2.52, 7.566, -7.123], [5.038, 5.039, -7.13], [2.519, 5.041, -7.124], [5.028, 10.078, -7.101], [2.513, 10.076, -7.095], [5.04, 2.52, -7.099], [2.524, 2.526, -7.097], [2.52, 6.301, -6.237], [5.041, 6.303, -6.236], [-0.003, 8.82, -6.222], [5.032, 3.781, -6.228], [2.522, 8.819, -6.218], [2.522, 3.783, -6.226], [5.033, 1.264, -6.21], [2.517, 1.267, -6.214], [1.263, 6.295, -5.343], [3.778, 3.785, -5.336], [3.777, 6.293, -5.34], [1.26, 3.782, -5.339], [3.777, 8.808, -5.33], [1.258, 8.812, -5.334], [3.772, 1.264, -5.32], [1.261, 1.26, -5.33], [1.263, 7.551, -4.45], [1.258, 5.039, -4.451], [3.775, 5.032, -4.446], [1.257, 10.077, -4.445], [3.776, 7.555, -4.448], [3.779, -0.001, -4.446], [1.255, 2.518, -4.449], [3.779, 2.527, -4.443], [2.518, 7.553, -3.561], [2.518, 0.0, -3.561], [2.518, 2.518, -3.561], [2.518, 5.036, -3.561], [0.0, 7.553, -3.561], [0.0, 0.0, -3.561], [0.0, 2.518, -3.561], [5.036, 5.036, -3.561], [2.518, 8.812, -2.67], [2.518, 1.259, -2.67], [2.518, 3.777, -2.67], [2.518, 6.294, -2.67], [0.0, 8.812, -2.67], [0.0, 1.259, -2.67], [5.036, 3.777, -2.67], [5.036, 6.294, -2.67], [3.777, 6.294, -1.78], [3.777, 8.812, -1.78], [3.777, 1.259, -1.78], [3.777, 3.777, -1.78], [1.259, 6.294, -1.78], [1.259, 8.812, -1.78], [1.259, 1.259, -1.78], [1.259, 3.777, -1.78], [3.777, 7.553, -0.89], [3.777, 10.071, -0.89], [3.777, 2.518, -0.89], [3.777, 5.036, -0.89], [1.259, 7.553, -0.89], [1.259, 10.071, -0.89], [1.259, 2.518, -0.89], [1.259, 5.036, -0.89], [0.0, 5.036, 0.0], [0.0, 7.553, 0.0], [0.0, 0.0, 0.0], [0.0, 2.518, 0.0], [2.518, 5.036, 0.0], [2.518, 7.553, 0.0], [2.518, 0.0, 0.0], [2.518, 2.518, 0.0], [0.0, 6.294, 0.89], [0.0, 8.812, 0.89], [0.0, 1.259, 0.89], [5.036, 3.777, 0.89], [2.518, 6.294, 0.89], [2.518, 8.812, 0.89], [2.518, 1.259, 0.89], [2.518, 3.777, 0.89], [1.259, 3.777, 1.78], [1.259, 6.294, 1.78], [1.259, 8.812, 1.78], [1.259, 1.259, 1.78], [3.777, 3.777, 1.78], [3.777, 6.294, 1.78], [3.777, 8.812, 1.78], [3.777, 1.259, 1.78], [1.259, 5.036, 2.67], [1.259, 7.553, 2.67], [1.259, 0.0, 2.67], [1.259, 2.518, 2.67], [3.777, 5.036, 2.67], [3.777, 7.553, 2.67], [3.777, 0.0, 2.67], [3.777, 2.518, 2.67], [2.518, 2.518, 3.561], [2.518, 5.036, 3.561], [2.518, 7.553, 3.561], [2.518, 0.0, 3.561], [5.036, 2.518, 3.561], [5.036, 5.036, 3.561], [5.036, 7.553, 3.561], [0.0, 0.0, 3.561], [2.515, 8.814, 4.44], [0.003, 8.812, 4.444], [2.518, 6.289, 4.452], [-0.002, 1.263, 4.456], [2.519, 1.263, 4.451], [0.001, 6.292, 4.45], [-0.0, 3.775, 4.457], [2.519, 3.777, 4.462], [1.261, 8.813, 5.327], [3.774, 8.81, 5.322], [3.778, 6.297, 5.341], [1.262, 1.258, 5.343], [3.773, 1.256, 5.344], [1.259, 6.298, 5.341], [1.259, 3.778, 5.35], [3.78, 3.777, 5.358], [1.249, 7.557, 6.21], [1.268, 10.068, 6.211], [3.768, 7.56, 6.214], [3.777, 10.064, 6.215], [1.258, 2.519, 6.237], [3.783, 5.044, 6.245], [3.779, 2.51, 6.248], [1.264, 5.039, 6.238], [-0.011, 7.587, 7.108], [2.507, 7.593, 7.111], [2.52, 10.03, 7.118], [0.004, 10.034, 7.106], [0.008, 2.512, 7.139], [0.01, 5.043, 7.139], [2.516, 2.51, 7.144], [2.523, 5.048, 7.139], [5.007, 8.812, 7.915], [2.513, 8.811, 7.941], [0.011, 1.231, 7.964], [2.524, 1.227, 7.964], [2.52, 6.328, 7.957], [0.008, 6.322, 7.962], [0.007, 3.777, 7.987], [2.524, 3.78, 7.992], [3.787, 1.104, 9.343], [3.778, 6.447, 9.325], [1.278, 1.125, 9.346], [1.28, 6.436, 9.349], [1.272, 3.779, 9.426], [1.183, 8.814, 9.418], [3.791, 3.779, 9.441], [4.94, 2.248, 10.96], [4.966, 5.324, 10.943], [2.684, 6.993, 11.436], [2.761, 0.572, 11.46], [2.636, 3.766, 11.563], [1.362, 8.895, 12.365], [1.356, 2.074, 12.689], [1.378, 5.407, 12.7], [3.831, 2.222, 13.084], [3.856, 5.401, 13.017], [3.814, 8.78, 12.592], [0.302, 3.775, 14.024], [0.257, 7.236, 13.646], [0.126, 0.33, 13.75], [2.245, 2.081, 14.871], [2.373, 5.388, 14.865], [2.511, 8.868, 14.556], [3.815, 3.602, 15.776], [3.828, 7.097, 15.44], [3.814, 0.578, 15.695], [1.31, 3.784, 16.261], [1.298, 7.284, 15.923], [1.296, 0.227, 15.996], [5.03, 2.009, 17.137], [4.896, 5.496, 16.838], [4.764, 8.801, 16.833], [2.777, 3.643, 18.054], [2.821, 7.105, 17.679], [2.644, 0.474, 17.942], [1.298, 2.096, 19.104], [1.341, 5.478, 18.692], [1.315, 8.655, 18.625]]}}, {"contact_face": "(010)", "contact_strains_percent": [6.0, -3.0], "area_angstrom2": 31.7, "formula": "C100Ge18N10Ni18", "electron_barrier_eV": 3.05, "hole_barrier_eV": 2.24, "interface_energy_J_per_m2": 3.46, "k_mesh": [6, 6, 1], "largest_force_eV_per_angstrom": 0.27, "relaxation_settled": true, "thickest_mixed_layer_angstrom": 0.0, "contact_atoms": 36, "contact_atoms_over_3.6_angstrom_from_the_semiconductors": 28, "structure_from_the_learned_potential": {"lattice_angstrom": [[2.518, 5.035, 0.0], [-5.035, 2.518, 0.0], [1.26, -0.005, 35.155]], "species": ["Ge", "Ni", "Ni", "Ge", "Ge", "Ge", "Ni", "Ni", "N", "N", "N", "N", "N", "C", "C", "C", "C", "C", "C", "C", "C", "C", "C", "C", "C", "C", "C", "C", "C", "C", "C", "C", "C", "C", "C", "C", "C", "C", "C", "C", "C", "C", "C", "C", "C", "C", "C", "C", "C", "C", "C", "C", "C", "C", "C", "C", "C", "C", "C", "C", "C", "C", "C", "C", "C", "C", "C", "C", "C", "C", "C", "C", "C", "C", "C", "C", "C", "C", "C", "C", "C", "C", "C", "C", "C", "C", "C", "C", "C", "C", "C", "C", "C", "C", "C", "C", "C", "C", "C", "C", "C", "C", "C", "C", "C", "C", "C", "C", "C", "C", "C", "C", "C", "N", "N", "N", "N", "N", "Ni", "Ni", "Ge", "Ge", "Ge", "Ni", "Ni", "Ge", "Ge", "Ge", "Ni", "Ni", "Ni", "Ni", "Ge", "Ge", "Ge", "Ge", "Ni", "Ni", "Ni", "Ni", "Ge", "Ge", "Ge", "Ge", "Ni", "Ni"], "cartesian_positions_angstrom": [[0.566, 5.138, -11.312], [-2.007, 5.195, -11.244], [-2.59, 2.441, -11.146], [0.837, 1.832, -11.064], [-1.125, 3.629, -9.555], [-1.387, 6.573, -9.439], [1.254, 3.721, -9.405], [-1.287, 1.186, -9.375], [-1.259, 5.04, -7.999], [1.274, 5.009, -7.968], [-3.78, 5.025, -7.951], [-1.268, 2.484, -7.948], [-3.785, 2.59, -7.904], [-2.542, 5.036, -7.148], [-0.01, 5.03, -7.137], [0.015, 2.507, -7.129], [-5.012, 2.524, -7.106], [-2.536, 2.522, -7.115], [-0.01, 3.772, -6.235], [-2.511, 3.78, -6.233], [-2.513, 6.291, -6.23], [-2.518, 1.259, -6.23], [-0.006, 1.259, -6.218], [-1.262, 3.782, -5.339], [1.259, 3.771, -5.347], [-1.261, 6.293, -5.339], [-1.261, 1.256, -5.336], [-3.773, 3.775, -5.342], [-1.259, 5.037, -4.447], [-1.262, 2.518, -4.452], [-3.773, 2.519, -4.447], [1.259, 5.03, -4.45], [1.258, 2.514, -4.45], [0.0, 5.036, -3.561], [-2.518, 2.518, -3.561], [-2.518, 5.036, -3.561], [0.0, 0.0, -3.561], [0.0, 2.518, -3.561], [0.0, 6.294, -2.67], [-2.518, 3.777, -2.67], [-2.518, 6.294, -2.67], [0.0, 1.259, -2.67], [0.0, 3.777, -2.67], [1.259, 3.777, -1.78], [-1.259, 1.259, -1.78], [-1.259, 3.777, -1.78], [-1.259, 6.294, -1.78], [-3.777, 3.777, -1.78], [1.259, 5.036, -0.89], [-1.259, 2.518, -0.89], [-1.259, 5.036, -0.89], [-3.777, 2.518, -0.89], [1.259, 2.518, -0.89], [-2.518, 5.036, 0.0], [0.0, 0.0, 0.0], [0.0, 2.518, 0.0], [0.0, 5.036, 0.0], [-2.518, 2.518, 0.0], [-2.518, 6.294, 0.89], [0.0, 1.259, 0.89], [0.0, 3.777, 0.89], [-2.518, 1.259, 0.89], [-2.518, 3.777, 0.89], [-1.259, 3.777, 1.78], [-1.259, 6.294, 1.78], [-3.777, 3.777, 1.78], [1.259, 3.777, 1.78], [-1.259, 1.259, 1.78], [-1.259, 5.036, 2.67], [-3.777, 2.518, 2.67], [1.259, 2.518, 2.67], [1.259, 5.036, 2.67], [-1.259, 2.518, 2.67], [0.0, 2.518, 3.561], [0.0, 5.036, 3.561], [-2.518, 2.518, 3.561], [-2.518, 5.036, 3.561], [0.0, 0.0, 3.561], [-2.519, 6.293, 4.45], [0.002, 6.297, 4.451], [0.004, 1.26, 4.45], [-0.003, 3.774, 4.448], [-2.525, 3.776, 4.45], [-1.264, 3.776, 5.33], [1.257, 3.783, 5.335], [-3.778, 3.785, 5.344], [-1.26, 6.292, 5.335], [-1.255, 1.26, 5.337], [1.258, 5.038, 6.225], [-1.262, 5.032, 6.22], [1.256, 2.527, 6.229], [-3.777, 2.518, 6.22], [-1.263, 2.522, 6.221], [-2.518, 5.032, 7.115], [-2.519, 2.519, 7.11], [-0.002, 5.039, 7.108], [2.518, 5.037, 7.11], [-0.008, 2.517, 7.113], [-2.515, 3.774, 8.002], [-2.516, 6.294, 7.995], [0.006, 3.782, 7.999], [-0.01, 1.26, 8.002], [-0.008, 6.293, 8.002], [-3.782, 3.776, 8.875], [-1.266, 6.291, 8.884], [-1.25, 3.786, 8.882], [1.262, 3.784, 8.89], [-1.267, 1.261, 8.888], [-3.759, 2.519, 9.762], [-1.27, 2.527, 9.764], [-3.747, 5.033, 9.78], [-1.278, 5.038, 9.801], [1.249, 5.039, 9.794], [-2.522, 2.592, 10.549], [-2.511, 5.038, 10.609], [-0.001, 2.489, 10.603], [-2.507, 7.528, 10.628], [0.003, 5.053, 10.66], [-0.026, 1.192, 12.031], [-2.524, 6.247, 12.065], [-2.649, 1.553, 12.093], [0.13, 3.639, 12.202], [-2.945, 4.352, 13.711], [-1.33, 2.443, 13.797], [-0.749, 5.195, 13.895], [1.82, 5.139, 13.968], [-2.957, 1.992, 15.527], [-0.063, 3.678, 15.553], [-2.601, 6.088, 15.58], [0.558, 1.444, 15.548], [-1.321, 2.383, 17.233], [-0.687, 5.234, 17.23], [1.784, 5.165, 17.232], [-2.844, 4.318, 17.229], [-2.958, 1.989, 18.903], [-0.032, 3.672, 18.903], [-2.593, 6.123, 18.904], [0.551, 1.412, 18.905], [-1.32, 2.382, 20.572], [-0.686, 5.232, 20.577], [1.784, 5.164, 20.575], [-2.842, 4.316, 20.58], [-2.954, 1.987, 22.28], [-0.062, 3.673, 22.254], [-2.599, 6.087, 22.226], [0.56, 1.441, 22.259]]}, "structure_relaxed_in_r2scan": {"lattice_angstrom": [[2.518, 5.035, 0.0], [-5.035, 2.518, 0.0], [1.253, -0.007, 35.24]], "species": ["Ge", "Ni", "Ni", "Ge", "Ge", "Ge", "Ni", "Ni", "N", "N", "N", "N", "N", "C", "C", "C", "C", "C", "C", "C", "C", "C", "C", "C", "C", "C", "C", "C", "C", "C", "C", "C", "C", "C", "C", "C", "C", "C", "C", "C", "C", "C", "C", "C", "C", "C", "C", "C", "C", "C", "C", "C", "C", "C", "C", "C", "C", "C", "C", "C", "C", "C", "C", "C", "C", "C", "C", "C", "C", "C", "C", "C", "C", "C", "C", "C", "C", "C", "C", "C", "C", "C", "C", "C", "C", "C", "C", "C", "C", "C", "C", "C", "C", "C", "C", "C", "C", "C", "C", "C", "C", "C", "C", "C", "C", "C", "C", "C", "C", "C", "C", "C", "C", "N", "N", "N", "N", "N", "Ni", "Ni", "Ge", "Ge", "Ge", "Ni", "Ni", "Ge", "Ge", "Ge", "Ni", "Ni", "Ni", "Ni", "Ge", "Ge", "Ge", "Ge", "Ni", "Ni", "Ni", "Ni", "Ge", "Ge", "Ge", "Ge", "Ni", "Ni"], "cartesian_positions_angstrom": [[0.573, 5.186, -11.348], [-1.968, 5.234, -11.276], [-2.583, 2.454, -11.16], [0.901, 1.903, -11.166], [-1.102, 3.604, -9.622], [-1.383, 6.549, -9.431], [1.255, 3.757, -9.428], [-1.349, 1.199, -9.348], [-1.263, 5.036, -8.004], [1.273, 5.0, -7.969], [-3.767, 5.031, -7.966], [-1.258, 2.487, -7.951], [-3.788, 2.585, -7.896], [-2.534, 5.043, -7.144], [-0.017, 5.023, -7.142], [0.029, 2.511, -7.137], [-5.02, 2.521, -7.104], [-2.529, 2.522, -7.125], [-0.012, 3.774, -6.236], [-2.515, 3.779, -6.234], [-2.513, 6.291, -6.217], [-2.516, 1.254, -6.237], [0.002, 1.263, -6.223], [-1.264, 3.781, -5.341], [1.252, 3.777, -5.343], [-1.253, 6.29, -5.338], [-1.26, 1.263, -5.344], [-3.772, 3.777, -5.342], [-1.259, 5.036, -4.447], [-1.261, 2.519, -4.45], [-3.774, 2.517, -4.45], [1.259, 5.039, -4.452], [1.258, 2.518, -4.451], [0.0, 5.036, -3.561], [-2.518, 2.518, -3.561], [-2.518, 5.036, -3.561], [0.0, 0.0, -3.561], [0.0, 2.518, -3.561], [0.0, 6.294, -2.67], [-2.518, 3.777, -2.67], [-2.518, 6.294, -2.67], [0.0, 1.259, -2.67], [0.0, 3.777, -2.67], [1.259, 3.777, -1.78], [-1.259, 1.259, -1.78], [-1.259, 3.777, -1.78], [-1.259, 6.294, -1.78], [-3.777, 3.777, -1.78], [1.259, 5.036, -0.89], [-1.259, 2.518, -0.89], [-1.259, 5.036, -0.89], [-3.777, 2.518, -0.89], [1.259, 2.518, -0.89], [-2.518, 5.036, 0.0], [0.0, 0.0, 0.0], [0.0, 2.518, 0.0], [0.0, 5.036, 0.0], [-2.518, 2.518, 0.0], [-2.518, 6.294, 0.89], [0.0, 1.259, 0.89], [0.0, 3.777, 0.89], [-2.518, 1.259, 0.89], [-2.518, 3.777, 0.89], [-1.259, 3.777, 1.78], [-1.259, 6.294, 1.78], [-3.777, 3.777, 1.78], [1.259, 3.777, 1.78], [-1.259, 1.259, 1.78], [-1.259, 5.036, 2.67], [-3.777, 2.518, 2.67], [1.259, 2.518, 2.67], [1.259, 5.036, 2.67], [-1.259, 2.518, 2.67], [0.0, 2.518, 3.561], [0.0, 5.036, 3.561], [-2.518, 2.518, 3.561], [-2.518, 5.036, 3.561], [0.0, 0.0, 3.561], [-2.521, 6.294, 4.453], [0.002, 6.294, 4.452], [0.0, 1.258, 4.451], [-0.005, 3.777, 4.451], [-2.517, 3.777, 4.451], [-1.261, 3.784, 5.344], [1.254, 3.775, 5.341], [-3.776, 3.775, 5.342], [-1.26, 6.3, 5.34], [-1.257, 1.254, 5.344], [1.258, 5.031, 6.234], [-1.26, 5.044, 6.233], [1.259, 2.516, 6.232], [-3.778, 2.518, 6.236], [-1.263, 2.519, 6.226], [-2.52, 5.046, 7.124], [-2.515, 2.521, 7.121], [-0.0, 5.035, 7.121], [2.515, 5.037, 7.127], [-0.006, 2.525, 7.117], [-2.512, 3.782, 8.009], [-2.525, 6.298, 8.024], [-0.005, 3.782, 8.016], [-0.001, 1.268, 8.012], [-0.002, 6.292, 8.009], [-3.773, 3.783, 8.888], [-1.256, 6.295, 8.897], [-1.258, 3.783, 8.907], [1.243, 3.773, 8.913], [-1.26, 1.251, 8.9], [-3.757, 2.529, 9.776], [-1.277, 2.518, 9.789], [-3.755, 5.025, 9.81], [-1.28, 5.044, 9.821], [1.248, 5.027, 9.813], [-2.528, 2.588, 10.574], [-2.516, 5.03, 10.64], [-0.009, 2.486, 10.622], [-2.499, 7.515, 10.642], [-0.002, 5.035, 10.67], [-0.089, 1.198, 12.02], [-2.524, 6.274, 12.1], [-2.645, 1.511, 12.102], [0.154, 3.603, 12.291], [-2.882, 4.414, 13.833], [-1.328, 2.449, 13.831], [-0.715, 5.228, 13.944], [1.827, 5.182, 14.016], [-2.944, 2.039, 15.567], [-0.056, 3.697, 15.589], [-2.598, 6.138, 15.634], [0.567, 1.461, 15.597], [-1.307, 2.442, 17.277], [-0.67, 5.259, 17.273], [1.792, 5.223, 17.305], [-2.828, 4.346, 17.27], [-2.943, 2.02, 18.954], [-0.008, 3.706, 18.954], [-2.583, 6.14, 18.955], [0.584, 1.449, 18.953], [-1.307, 2.442, 20.63], [-0.67, 5.258, 20.635], [1.792, 5.224, 20.603], [-2.829, 4.344, 20.638], [-2.943, 2.038, 22.341], [-0.056, 3.696, 22.319], [-2.598, 6.138, 22.272], [0.566, 1.46, 22.313]]}}], "notes_on_the_results": {"notes": ["the search could add or remove atoms at the chemical potentials given, as if from a reservoir, and the interface energy includes what that gained; had the two crystals been their only source, with pure elements left over, the same cells would give 3.66 J/m², or less if those elements reacted in turn"]}, "run_times": ["structure search with the learned potential PET-MAD, 2 runs (146 to 214 atoms): 1,221 to 2,134 s each on 16 vCPUs (AMD EPYC).", "r²SCAN relaxation in our DFT code, 2 runs (146 to 214 atoms): 250 to 466 s each on 16 vCPUs (Intel Xeon).", "r²SCAN single point in our DFT code, 2 runs (146 to 214 atoms): 611 to 1,037 s each on 16 vCPUs (AMD EPYC, Intel Xeon)."]}